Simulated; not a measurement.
{"formula": "La3Co4Si4", "space_group": "Immm", "property": "plasma frequency and Fermi velocity", "method": {"name": "r²SCAN", "program": "The DFT code and BoltzTraP2 26.3.1", "known_error": "In our tests on 28 metals, its plasma frequencies missed the measured ones by 13% in the median and were mostly too high, most of all in the magnets Fe and FeSn, at 1.7 and 2.6 times the measured."}, "notes": ["BoltzTraP2 interpolated the bands from 1764 irreducible k-points. The sums over the Fermi surface are at 300 K, without spin–orbit coupling. The plasma frequency is Drude's, unscreened. All electrons are taken to have one mean free path λ, which isn't calculated. Correlations that make electrons heavier are left out.", "These are the figures of the magnetic order that is given, and can change much with that order.", "The remaining notes are on the crystal's structure and ground state.", "r²SCAN puts the magnetic metals Cr, Fe and Co too low in energy beside many of their compounds, so one that has been made can seem unstable, most of all where that element is among its competing phases.", "r²SCAN can give a metal moments that are too large, or that the real one lacks, and can choose the wrong order."], "caution": "The crystal's structure or ground state is in some doubt; see the notes after the results.", "values": {"plasma_frequency_eV": 2.28, "rms_fermi_velocity_1e5_m_per_s": 2.32, "resistivity_times_mean_free_path_1e-16_ohm_m2": 24.0, "lowest_plasma_frequency_eV": 0.85, "highest_plasma_frequency_eV": 2.77, "resistivity_times_mean_free_path_along_best_axis_1e-16_ohm_m2": 16.6, "resistivity_times_mean_free_path_along_worst_axis_1e-16_ohm_m2": 130}, "structure": {"cell": {"a": 4.097, "b": 4.202, "c": 23.415}, "sites": [["La", "2a", 0, 0, 0], ["La", "4j", 0.5, 0, 0.1508], ["Co", "4i", 0, 0, 0.2486], ["Co", "4j", 0.5, 0, 0.399], ["Si", "4i", 0, 0, 0.4475], ["Si", "4j", 0.5, 0, 0.2961]], "relaxed_in": "r²SCAN", "starting_structure": "a calculated one from the Alexandria database"}, "ground_state": {"method": "r²SCAN", "program": "dft", "energy_above_hull_meV_per_atom": 103, "magnetic_order": "antiferromagnetic"}, "notes_on_the_results": {"notes": ["The plasma frequency is 2.77 eV along b, 2.70 along a and 0.85 along c, with a root mean square of 2.28. On their own k-mesh, these sums have 0.68 states per eV and atom at the Fermi level.", "The resistivity times λ is 16.6 × 10⁻¹⁶ Ω m² along b, 17.6 along a and 130 along c, with a harmonic mean of 24.0.", "The remaining notes are on the crystal's structure and ground state.", "Another structure of this formula, one from Alexandria in space group I-43m, lies 58 meV per atom below the crystal."]}, "run_times": {"this_property": ["r²SCAN single point with band energies, 15 runs (22 atoms, 240 k-points, spin-polarised): from 95 s (bands at 55 k-points) to 6.4 min (bands at 294 k-points) on 16 vCPUs, summing to 52 min.", "BoltzTraP2, band interpolation and Boltzmann transport, 5 runs (22 atoms, 34 bands): from 4 s (55 irreducible k-points) to 22 s (1,764 irreducible k-points) on 4 vCPUs (AMD EPYC), summing to 42 s.", "Together these used 14 vCPU-hours."]}}